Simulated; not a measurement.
{"material": "amorphous Ge₀.₇Hf₀.₃O₂ on GaN", "family": "amorphous insulators on GaN and silicon carbide", "design": {"channel": "GaN", "host": "Ge", "guest": "Hf", "share": 0.3, "nitrogen": 0}, "what": "one periodic stack of amorphous Ge₀.₇Hf₀.₃O₂ and GaN(0001), with two interfaces", "formula": "Ga120Hf12Ge28H18N120O89", "method": "Quenched from the melt with the learned potential PET-MAD, and partly relaxed in r²SCAN with the channel's inner planes held. The barriers use this stack's line-up, HSE06 edges for the channel, and dielectric-dependent PBE0 edges for the vibrating glass. The channel is two mirrored halves, whose backs are capped with hydrogen and face each other across a gap.", "check_against_measurements": {"summary": "Barriers for holes were compared with 18 photoemission values from three groups, mostly of simple oxides on GaN. A change of insulator within one group's values was 0.63 eV off, against 1.03 eV for predicting no change, but among the metal oxides alone it was hardly better than predicting no change. Barriers for electrons failed the same check (1.6 eV off, no better than no change), and oxynitrides, the interface's own dipole and the other properties are unchecked.", "properties": {"barrier for holes": {"bar": "missed, with an error in a change of 0.63 eV, where 0.5 was allowed and predicting no change gives 1.03", "least_change_taken_as_resolved": "0.65 eV"}}, "failed": {"barrier for electrons": "an error in a change of 1.63 eV, against a bar of 0.50 and 1.60 for predicting no change"}}, "known_limit": "Against 12 measured cases on GaN and SiC, ten of this method's conduction edges were within about 0.8 eV, as often high as low. MgO's was about 3 eV too low, and that of an oxide of Al and Ti 1.5 eV too high. So a change in the barrier for electrons between insulators was no better than predicting none.", "caveats": ["By our own rule, a cell is partly crystallised if its cations' strongest Bragg peak is over half a perfect crystal's. Glassy ones have 0.15 to 0.4 of it, and some lie between.", "The hybrid's gaps of these glasses can miss those of real films by about 2 eV either way. Silica's is 9.9 eV against a measured 8.9 (Afanas'ev and Stesmans, 2000), and MgO's barriers on GaN are 2.3 eV for holes and 0.1 for electrons, against a measured 1.2 and 2.8 (Supardan and colleagues, 2019)."], "quench_ps": 13.8, "partly_crystallised": false, "strongest_bragg_peak_of_the_cations": 0.188, "barriers_ev": {"electrons": 1.431, "holes": 2.003}, "r2scan_gap_at_one_k_point_ev": 2.309, "largest_force_left_ev_angstrom": 0.059, "structure_from_learned_potential": {"lattice_angstrom": [[9.567, 5.524, 0.0], [-9.567, 5.524, 0.0], [0.0, 0.0, 47.595]], "sites_fractional": [["Ga", 0.005, 0.5051, 0.59], ["Ga", 0.1519, 0.815, 0.5878], ["Ga", 0.0005, 0.9958, 0.5894], ["Ga", 0.1641, 0.3332, 0.589], ["Ga", 0.3329, 0.6706, 0.5892], ["Ga", 0.3306, 0.1617, 0.5875], ["Ga", 0.4995, 0.4981, 0.5868], ["Ga", 0.6629, 0.8281, 0.5904], ["Ga", 0.5012, 1.0, 0.5881], ["Ga", 0.6676, 0.3302, 0.5885], ["Ga", 0.8453, 0.6674, 0.594], ["Ga", 0.8351, 0.1672, 0.5909], ["N", 0.1697, 0.6621, 0.5734], ["N", 0.3255, 0.9914, 0.5772], ["N", 0.1654, 0.1666, 0.5761], ["N", 0.3326, 0.5005, 0.577], ["N", 0.5004, 0.8324, 0.5748], ["N", 0.4976, 0.328, 0.5753], ["N", 0.6704, 0.6637, 0.5772], ["N", 0.8325, 0.9976, 0.5778], ["N", 0.6695, 0.1666, 0.5757], ["N", 0.8337, 0.4984, 0.5768], ["N", 0.9949, 0.8311, 0.5746], ["N", 0.9995, 0.3318, 0.5758], ["Ga", 0.1669, 0.6656, 0.5339], ["Ga", 0.332, 0.9979, 0.5352], ["Ga", 0.1657, 0.1664, 0.5349], ["Ga", 0.3328, 0.5006, 0.5351], ["Ga", 0.5002, 0.8327, 0.5347], ["Ga", 0.5002, 0.3326, 0.5344], ["Ga", 0.6691, 0.6675, 0.5358], ["Ga", 0.8329, 0.9997, 0.536], ["Ga", 0.6679, 0.167, 0.5349], ["Ga", 0.8342, 0.5013, 0.5358], ["Ga", 0.9982, 0.8322, 0.5346], ["Ga", 0.9994, 0.3332, 0.5352], ["N", 0.0, 0.5, 0.5215], ["N", 0.1667, 0.8333, 0.5215], ["N", 0.0, 0.0, 0.5215], ["N", 0.1667, 0.3333, 0.5215], ["N", 0.3333, 0.6667, 0.5215], ["N", 0.3333, 0.1667, 0.5215], ["N", 0.5, 0.5, 0.5215], ["N", 0.6667, 0.8333, 0.5215], ["N", 0.5, 0.0, 0.5215], ["N", 0.6667, 0.3333, 0.5215], ["N", 0.8333, 0.6667, 0.5215], ["N", 0.8333, 0.1667, 0.5215], ["Ga", 0.0, 0.5, 0.4804], ["Ga", 0.1667, 0.8333, 0.4804], ["Ga", 0.0, 0.0, 0.4804], ["Ga", 0.1667, 0.3333, 0.4804], ["Ga", 0.3333, 0.6667, 0.4804], ["Ga", 0.3333, 0.1667, 0.4804], ["Ga", 0.5, 0.5, 0.4804], ["Ga", 0.6667, 0.8333, 0.4804], ["Ga", 0.5, 0.0, 0.4804], ["Ga", 0.6667, 0.3333, 0.4804], ["Ga", 0.8333, 0.6667, 0.4804], ["Ga", 0.8333, 0.1667, 0.4804], ["N", 0.1667, 0.6667, 0.4669], ["N", 0.3333, 1.0, 0.4669], ["N", 0.1667, 0.1667, 0.4669], ["N", 0.3333, 0.5, 0.4669], ["N", 0.5, 0.8333, 0.4669], ["N", 0.5, 0.3333, 0.4669], ["N", 0.6667, 0.6667, 0.4669], ["N", 0.8333, 1.0, 0.4669], ["N", 0.6667, 0.1667, 0.4669], ["N", 0.8333, 0.5, 0.4669], ["N", 0.0, 0.8333, 0.4669], ["N", 1.0, 0.3333, 0.4669], ["Ga", 0.1667, 0.6667, 0.4258], ["Ga", 0.3333, 1.0, 0.4258], ["Ga", 0.1667, 0.1667, 0.4258], ["Ga", 0.3333, 0.5, 0.4258], ["Ga", 0.5, 0.8333, 0.4258], ["Ga", 0.5, 0.3333, 0.4258], ["Ga", 0.6667, 0.6667, 0.4258], ["Ga", 0.8333, 1.0, 0.4258], ["Ga", 0.6667, 0.1667, 0.4258], ["Ga", 0.8333, 0.5, 0.4258], ["Ga", 0.0, 0.8333, 0.4258], ["Ga", 1.0, 0.3333, 0.4258], ["N", 0.0, 0.5, 0.4124], ["N", 0.1667, 0.8333, 0.4124], ["N", 0.0, 0.0, 0.4124], ["N", 0.1667, 0.3333, 0.4124], ["N", 0.3333, 0.6667, 0.4124], ["N", 0.3333, 0.1667, 0.4124], ["N", 0.5, 0.5, 0.4124], ["N", 0.6667, 0.8333, 0.4124], ["N", 0.5, 0.0, 0.4124], ["N", 0.6667, 0.3333, 0.4124], ["N", 0.8333, 0.6667, 0.4124], ["N", 0.8333, 0.1667, 0.4124], ["Ga", 0.0, 0.5, 0.3712], ["Ga", 0.1667, 0.8333, 0.3712], ["Ga", 0.0, 0.0, 0.3712], ["Ga", 0.1667, 0.3333, 0.3712], ["Ga", 0.3333, 0.6667, 0.3712], ["Ga", 0.3333, 0.1667, 0.3712], ["Ga", 0.5, 0.5, 0.3712], ["Ga", 0.6667, 0.8333, 0.3712], ["Ga", 0.5, 0.0, 0.3712], ["Ga", 0.6667, 0.3333, 0.3712], ["Ga", 0.8333, 0.6667, 0.3712], ["Ga", 0.8333, 0.1667, 0.3712], ["N", 0.1667, 0.6667, 0.3578], ["N", 0.3333, 1.0, 0.3578], ["N", 0.1667, 0.1667, 0.3578], ["N", 0.3333, 0.5, 0.3578], ["N", 0.5, 0.8333, 0.3578], ["N", 0.5, 0.3333, 0.3578], ["N", 0.6667, 0.6667, 0.3578], ["N", 0.8333, 1.0, 0.3578], ["N", 0.6667, 0.1667, 0.3578], ["N", 0.8333, 0.5, 0.3578], ["N", 0.0, 0.8333, 0.3578], ["N", 1.0, 0.3333, 0.3578], ["H", 0.3333, 1.0, 0.3364], ["H", 0.1667, 0.1667, 0.3364], ["H", 0.3333, 0.5, 0.3364], ["H", 0.5, 0.8333, 0.3364], ["H", 0.6667, 0.6667, 0.3364], ["H", 0.6667, 0.1667, 0.3364], ["H", 0.8333, 0.5, 0.3364], ["H", 0.0, 0.8333, 0.3364], ["H", 1.0, 0.3333, 0.3364], ["Ga", 0.0013, 0.5009, 0.001], ["Ga", 0.1706, 0.8365, 0.003], ["Ga", 0.0025, 0.0037, 0.9993], ["Ga", 0.1765, 0.3377, 0.9984], ["Ga", 0.339, 0.6695, 0.0038], ["Ga", 0.3367, 0.1667, 0.0012], ["Ga", 0.506, 0.4972, 0.0001], ["Ga", 0.6642, 0.8295, 0.9989], ["Ga", 0.5064, 0.0024, 0.0024], ["Ga", 0.6748, 0.3364, 0.9985], ["Ga", 0.8395, 0.67, 0.9996], ["Ga", 0.8398, 0.1717, 0.9973], ["N", 0.1686, 0.667, 0.0144], ["N", 0.3373, 0.0006, 0.0153], ["N", 0.1694, 0.1692, 0.0134], ["N", 0.3403, 0.5023, 0.0138], ["N", 0.5045, 0.8351, 0.0149], ["N", 0.5066, 0.3306, 0.0138], ["N", 0.6715, 0.667, 0.0129], ["N", 0.8313, 0.0005, 0.0118], ["N", 0.6757, 0.1701, 0.0131], ["N", 0.8382, 0.5042, 0.014], ["N", 0.0044, 0.8389, 0.0136], ["N", 0.0064, 0.335, 0.0122], ["Ga", 0.1662, 0.6663, 0.0553], ["Ga", 0.334, 0.0005, 0.0554], ["Ga", 0.1668, 0.1669, 0.0542], ["Ga", 0.334, 0.499, 0.0547], ["Ga", 0.5015, 0.8341, 0.0553], ["Ga", 0.5015, 0.3328, 0.0544], ["Ga", 0.6674, 0.6668, 0.054], ["Ga", 0.8326, 0.0004, 0.0535], ["Ga", 0.6691, 0.1682, 0.0541], ["Ga", 0.8334, 0.5004, 0.0545], ["Ga", 0.9999, 0.8342, 0.0545], ["Ga", 0.0007, 0.3328, 0.0538], ["N", 0.0, 0.5, 0.068], ["N", 0.1667, 0.8333, 0.068], ["N", 0.0, 0.0, 0.068], ["N", 0.1667, 0.3333, 0.068], ["N", 0.3333, 0.6667, 0.068], ["N", 0.3333, 0.1667, 0.068], ["N", 0.5, 0.5, 0.068], ["N", 0.6667, 0.8333, 0.068], ["N", 0.5, 0.0, 0.068], ["N", 0.6667, 0.3333, 0.068], ["N", 0.8333, 0.6667, 0.068], ["N", 0.8333, 0.1667, 0.068], ["Ga", 0.0, 0.5, 0.1091], ["Ga", 0.1667, 0.8333, 0.1091], ["Ga", 0.0, 0.0, 0.1091], ["Ga", 0.1667, 0.3333, 0.1091], ["Ga", 0.3333, 0.6667, 0.1091], ["Ga", 0.3333, 0.1667, 0.1091], ["Ga", 0.5, 0.5, 0.1091], ["Ga", 0.6667, 0.8333, 0.1091], ["Ga", 0.5, 0.0, 0.1091], ["Ga", 0.6667, 0.3333, 0.1091], ["Ga", 0.8333, 0.6667, 0.1091], ["Ga", 0.8333, 0.1667, 0.1091], ["N", 0.1667, 0.6667, 0.1226], ["N", 0.3333, 1.0, 0.1226], ["N", 0.1667, 0.1667, 0.1226], ["N", 0.3333, 0.5, 0.1226], ["N", 0.5, 0.8333, 0.1226], ["N", 0.5, 0.3333, 0.1226], ["N", 0.6667, 0.6667, 0.1226], ["N", 0.8333, 1.0, 0.1226], ["N", 0.6667, 0.1667, 0.1226], ["N", 0.8333, 0.5, 0.1226], ["N", 0.0, 0.8333, 0.1226], ["N", 1.0, 0.3333, 0.1226], ["Ga", 0.1667, 0.6667, 0.1637], ["Ga", 0.3333, 1.0, 0.1637], ["Ga", 0.1667, 0.1667, 0.1637], ["Ga", 0.3333, 0.5, 0.1637], ["Ga", 0.5, 0.8333, 0.1637], ["Ga", 0.5, 0.3333, 0.1637], ["Ga", 0.6667, 0.6667, 0.1637], ["Ga", 0.8333, 1.0, 0.1637], ["Ga", 0.6667, 0.1667, 0.1637], ["Ga", 0.8333, 0.5, 0.1637], ["Ga", 0.0, 0.8333, 0.1637], ["Ga", 1.0, 0.3333, 0.1637], ["N", 0.0, 0.5, 0.1772], ["N", 0.1667, 0.8333, 0.1772], ["N", 0.0, 0.0, 0.1772], ["N", 0.1667, 0.3333, 0.1772], ["N", 0.3333, 0.6667, 0.1772], ["N", 0.3333, 0.1667, 0.1772], ["N", 0.5, 0.5, 0.1772], ["N", 0.6667, 0.8333, 0.1772], ["N", 0.5, 0.0, 0.1772], ["N", 0.6667, 0.3333, 0.1772], ["N", 0.8333, 0.6667, 0.1772], ["N", 0.8333, 0.1667, 0.1772], ["Ga", 0.0, 0.5, 0.2183], ["Ga", 0.1667, 0.8333, 0.2183], ["Ga", 0.0, 0.0, 0.2183], ["Ga", 0.1667, 0.3333, 0.2183], ["Ga", 0.3333, 0.6667, 0.2183], ["Ga", 0.3333, 0.1667, 0.2183], ["Ga", 0.5, 0.5, 0.2183], ["Ga", 0.6667, 0.8333, 0.2183], ["Ga", 0.5, 0.0, 0.2183], ["Ga", 0.6667, 0.3333, 0.2183], ["Ga", 0.8333, 0.6667, 0.2183], ["Ga", 0.8333, 0.1667, 0.2183], ["N", 0.1667, 0.6667, 0.2317], ["N", 0.3333, 1.0, 0.2317], ["N", 0.1667, 0.1667, 0.2317], ["N", 0.3333, 0.5, 0.2317], ["N", 0.5, 0.8333, 0.2317], ["N", 0.5, 0.3333, 0.2317], ["N", 0.6667, 0.6667, 0.2317], ["N", 0.8333, 1.0, 0.2317], ["N", 0.6667, 0.1667, 0.2317], ["N", 0.8333, 0.5, 0.2317], ["N", 0.0, 0.8333, 0.2317], ["N", 1.0, 0.3333, 0.2317], ["H", 0.3333, 1.0, 0.2532], ["H", 0.1667, 0.1667, 0.2532], ["H", 0.3333, 0.5, 0.2532], ["H", 0.5, 0.8333, 0.2532], ["H", 0.6667, 0.6667, 0.2532], ["H", 0.6667, 0.1667, 0.2532], ["H", 0.8333, 0.5, 0.2532], ["H", 0.0, 0.8333, 0.2532], ["H", 1.0, 0.3333, 0.2532], ["Hf", 0.0297, 0.5781, 0.7662], ["O", 0.5135, 0.0473, 0.7234], ["Ge", 0.1519, 0.8952, 0.7962], ["O", 0.9494, 0.932, 0.8735], ["O", 0.6638, 0.3401, 0.6273], ["Hf", 0.093, 0.4481, 0.7079], ["O", 0.0211, 0.961, 0.6267], ["Hf", 0.0135, 0.3245, 0.8606], ["O", 0.2633, 0.5516, 0.7801], ["O", 0.759, 0.7166, 0.9118], ["O", 0.7358, 0.3498, 0.9628], ["Hf", 0.2949, 0.5492, 0.8219], ["O", 0.7359, 0.6565, 0.719], ["O", 0.9789, 0.9995, 0.9614], ["O", 0.35, 0.3002, 0.9131], ["Ge", 0.6737, 0.1791, 0.8722], ["O", 0.8828, 0.6811, 0.9628], ["O", 0.4281, 0.4837, 0.8149], ["O", 0.1749, 0.3218, 0.6302], ["O", 0.2053, 0.6836, 0.9137], ["O", 0.0339, 0.5195, 0.9614], ["O", 0.131, 0.7284, 0.7936], ["Hf", 0.8102, 0.7129, 0.6784], ["O", 0.5326, 0.9955, 0.87], ["Ge", 0.178, 0.6701, 0.9488], ["O", 0.0562, 0.8485, 0.917], ["O", 0.3402, 0.1939, 0.7282], ["O", 0.7684, 0.6435, 0.6322], ["Hf", 0.8544, 0.7975, 0.8381], ["O", 0.0495, 0.1067, 0.7256], ["Ge", 0.4122, 0.6993, 0.6933], ["Hf", 0.4921, 0.4441, 0.7095], ["Ge", 0.5425, 0.4978, 0.7883], ["O", 0.7895, 0.989, 0.9177], ["O", 0.0229, 0.238, 0.6803], ["O", 0.3644, 0.3354, 0.6782], ["Ge", 0.1828, 0.122, 0.7476], ["O", 0.8831, 0.8908, 0.7594], ["O", 0.6219, 0.791, 0.9613], ["Ge", 0.8944, 0.7011, 0.9273], ["O", 0.6928, 0.8196, 0.8644], ["O", 0.1703, 0.9724, 0.7626], ["O", 0.2048, 0.346, 0.9603], ["O", 0.3333, 0.6828, 0.9639], ["Ge", 0.9943, 0.3217, 0.6479], ["Hf", 0.6076, 0.9101, 0.8382], ["O", 0.0146, 0.8965, 0.8133], ["O", 0.4978, 0.0008, 0.9642], ["O", 0.5144, 0.6232, 0.6919], ["O", 0.8914, 0.6338, 0.763], ["O", 0.0561, 0.1718, 0.9114], ["O", 0.4976, 0.171, 0.7731], ["O", 0.3246, 0.7135, 0.6271], ["O", 0.0752, 0.5935, 0.7262], ["O", 0.236, 0.6007, 0.6808], ["Ge", 0.7962, 0.872, 0.8948], ["O", 0.4916, 0.857, 0.6752], ["O", 0.0022, 0.4001, 0.8985], ["O", 0.4924, 0.8347, 0.9118], ["O", 0.8673, 0.1833, 0.6293], ["Hf", 0.7611, 0.4254, 0.8241], ["O", 0.6256, 0.4066, 0.7942], ["O", 0.078, 0.3491, 0.8167], ["Ge", 0.7812, 0.9477, 0.7769], ["O", 0.6001, 0.0491, 0.8127], ["Hf", 0.0627, 0.6036, 0.8786], ["Hf", 0.1077, 0.6603, 0.6523], ["O", 0.1769, 0.2944, 0.864], ["O", 0.3099, 0.1594, 0.6286], ["O", 0.8837, 0.2032, 0.9567], ["Ge", 0.7949, 0.7092, 0.753], ["O", 0.8655, 0.1265, 0.7814], ["O", 0.6499, 0.9126, 0.7528], ["O", 0.4472, 0.4603, 0.7553], ["O", 0.6026, 0.3505, 0.7234], ["O", 0.7627, 0.599, 0.8336], ["O", 0.163, 0.0731, 0.6766], ["O", 0.4085, 0.5651, 0.9226], ["O", 0.9034, 0.5573, 0.9129], ["O", 0.2247, 0.0734, 0.8771], ["O", 0.3082, 0.9991, 0.815], ["O", 0.7517, 0.891, 0.8127], ["O", 0.203, 0.8337, 0.963], ["Ge", 0.3608, 0.408, 0.9411], ["O", 0.9935, 0.7395, 0.8624], ["Ge", 0.6411, 0.4699, 0.6409], ["O", 0.0458, 0.3792, 0.7538], ["O", 0.503, 0.4583, 0.9631], ["Ge", 0.971, 0.2995, 0.787], ["Ge", 0.0165, 0.0769, 0.6897], ["O", 0.8719, 0.915, 0.6831], ["Ge", 0.2648, 0.4243, 0.7579], ["O", 0.0598, 0.4788, 0.6262], ["Ge", 0.4928, 0.9033, 0.7434], ["Ge", 0.4546, 0.0305, 0.7953], ["Ge", 0.357, 0.0083, 0.9507], ["Ge", 0.2053, 0.2092, 0.8914], ["O", 0.974, 0.6969, 0.6749], ["O", 0.3925, 0.7427, 0.7275], ["O", 0.9748, 0.4315, 0.6739], ["O", 0.4349, 0.7468, 0.8292], ["Ge", 0.3182, 0.3137, 0.6441], ["O", 0.6162, 0.8031, 0.6277], ["O", 0.666, 0.6704, 0.7789], ["O", 0.2661, 0.4356, 0.7209], ["O", 0.2258, 0.8769, 0.6487], ["O", 0.1928, 0.2507, 0.7715], ["O", 0.4756, 0.4497, 0.6271], ["Hf", 0.8539, 0.363, 0.9317], ["Ge", 0.3872, 0.8887, 0.8943], ["Ge", 0.1051, 0.8969, 0.8814], ["O", 0.8888, 0.4043, 0.7912], ["O", 0.3165, 0.1285, 0.9634], ["Ge", 0.1686, 0.9938, 0.6454], ["O", 0.9227, 0.4562, 0.8506], ["O", 0.0278, 0.6861, 0.6158], ["Ge", 0.4948, 0.8513, 0.6388], ["O", 0.6313, 0.2742, 0.8494], ["O", 0.5254, 0.0096, 0.6258], ["O", 0.3672, 0.0086, 0.9147], ["O", 0.8093, 0.1527, 0.8581], ["O", 0.184, 0.5449, 0.8567], ["Ge", 0.4962, 0.1865, 0.7369], ["O", 0.3958, 0.8839, 0.7734], ["Ge", 0.9393, 0.0962, 0.9388], ["O", 0.7025, 0.2336, 0.9065], ["O", 0.6494, 0.4975, 0.6767], ["O", 0.2368, 0.8287, 0.8727], ["Ge", 0.4803, 0.7251, 0.9394]]}, "structure_after_r2scan": {"lattice_angstrom": [[9.567, 5.524, 0.0], [-9.567, 5.524, 0.0], [0.0, 0.0, 47.595]], "sites_fractional": [["Ga", 0.0021, 0.5042, 0.5918], ["Ga", 0.152, 0.8154, 0.5877], ["Ga", 0.0002, 0.9961, 0.589], ["Ga", 0.1634, 0.3323, 0.5882], ["Ga", 0.3321, 0.6685, 0.5887], ["Ga", 0.3294, 0.162, 0.5875], ["Ga", 0.499, 0.4985, 0.5868], ["Ga", 0.6623, 0.8272, 0.5906], ["Ga", 0.5, 0.9987, 0.5889], ["Ga", 0.665, 0.3299, 0.5894], ["Ga", 0.843, 0.6655, 0.5938], ["Ga", 0.8325, 0.1664, 0.5909], ["N", 0.1678, 0.6597, 0.5738], ["N", 0.3255, 0.9917, 0.5774], ["N", 0.1649, 0.1658, 0.5754], ["N", 0.3328, 0.5004, 0.5763], ["N", 0.4996, 0.8319, 0.575], ["N", 0.4964, 0.3282, 0.5755], ["N", 0.6697, 0.6636, 0.5771], ["N", 0.8314, 0.9973, 0.5779], ["N", 0.6666, 0.166, 0.5761], ["N", 0.8316, 0.4965, 0.5771], ["N", 0.9941, 0.8302, 0.5746], ["N", 0.998, 0.3328, 0.5764], ["Ga", 0.1665, 0.6649, 0.5341], ["Ga", 0.3321, 0.9981, 0.5353], ["Ga", 0.1658, 0.1664, 0.5346], ["Ga", 0.333, 0.5007, 0.5348], ["Ga", 0.5001, 0.8329, 0.5348], ["Ga", 0.5003, 0.3327, 0.5345], ["Ga", 0.6689, 0.6675, 0.5358], ["Ga", 0.8327, 0.9997, 0.536], ["Ga", 0.6674, 0.1671, 0.5352], ["Ga", 0.834, 0.5008, 0.536], ["Ga", 0.998, 0.8321, 0.5346], ["Ga", 0.9992, 0.3339, 0.5355], ["N", 0.0, 0.5, 0.5215], ["N", 0.1667, 0.8333, 0.5215], ["N", 0.0, 0.0, 0.5215], ["N", 0.1667, 0.3333, 0.5215], ["N", 0.3333, 0.6667, 0.5215], ["N", 0.3333, 0.1667, 0.5215], ["N", 0.5, 0.5, 0.5215], ["N", 0.6667, 0.8333, 0.5215], ["N", 0.5, 0.0, 0.5215], ["N", 0.6667, 0.3333, 0.5215], ["N", 0.8333, 0.6667, 0.5215], ["N", 0.8333, 0.1667, 0.5215], ["Ga", 0.0, 0.5, 0.4804], ["Ga", 0.1667, 0.8333, 0.4804], ["Ga", 0.0, 0.0, 0.4804], ["Ga", 0.1667, 0.3333, 0.4804], ["Ga", 0.3333, 0.6667, 0.4804], ["Ga", 0.3333, 0.1667, 0.4804], ["Ga", 0.5, 0.5, 0.4804], ["Ga", 0.6667, 0.8333, 0.4804], ["Ga", 0.5, 0.0, 0.4804], ["Ga", 0.6667, 0.3333, 0.4804], ["Ga", 0.8333, 0.6667, 0.4804], ["Ga", 0.8333, 0.1667, 0.4804], ["N", 0.1667, 0.6667, 0.4669], ["N", 0.3333, 1.0, 0.4669], ["N", 0.1667, 0.1667, 0.4669], ["N", 0.3333, 0.5, 0.4669], ["N", 0.5, 0.8333, 0.4669], ["N", 0.5, 0.3333, 0.4669], ["N", 0.6667, 0.6667, 0.4669], ["N", 0.8333, 1.0, 0.4669], ["N", 0.6667, 0.1667, 0.4669], ["N", 0.8333, 0.5, 0.4669], ["N", 0.0, 0.8333, 0.4669], ["N", 1.0, 0.3333, 0.4669], ["Ga", 0.1667, 0.6667, 0.4258], ["Ga", 0.3333, 1.0, 0.4258], ["Ga", 0.1667, 0.1667, 0.4258], ["Ga", 0.3333, 0.5, 0.4258], ["Ga", 0.5, 0.8333, 0.4258], ["Ga", 0.5, 0.3333, 0.4258], ["Ga", 0.6667, 0.6667, 0.4258], ["Ga", 0.8333, 1.0, 0.4258], ["Ga", 0.6667, 0.1667, 0.4258], ["Ga", 0.8333, 0.5, 0.4258], ["Ga", 0.0, 0.8333, 0.4258], ["Ga", 1.0, 0.3333, 0.4258], ["N", 0.0, 0.5, 0.4124], ["N", 0.1667, 0.8333, 0.4124], ["N", 0.0, 0.0, 0.4124], ["N", 0.1667, 0.3333, 0.4124], ["N", 0.3333, 0.6667, 0.4124], ["N", 0.3333, 0.1667, 0.4124], ["N", 0.5, 0.5, 0.4124], ["N", 0.6667, 0.8333, 0.4124], ["N", 0.5, 0.0, 0.4124], ["N", 0.6667, 0.3333, 0.4124], ["N", 0.8333, 0.6667, 0.4124], ["N", 0.8333, 0.1667, 0.4124], ["Ga", 0.0, 0.5, 0.3712], ["Ga", 0.1667, 0.8333, 0.3712], ["Ga", 0.0, 0.0, 0.3712], ["Ga", 0.1667, 0.3333, 0.3712], ["Ga", 0.3333, 0.6667, 0.3712], ["Ga", 0.3333, 0.1667, 0.3712], ["Ga", 0.5, 0.5, 0.3712], ["Ga", 0.6667, 0.8333, 0.3712], ["Ga", 0.5, 0.0, 0.3712], ["Ga", 0.6667, 0.3333, 0.3712], ["Ga", 0.8333, 0.6667, 0.3712], ["Ga", 0.8333, 0.1667, 0.3712], ["N", 0.1667, 0.6667, 0.3578], ["N", 0.3333, 1.0, 0.3578], ["N", 0.1667, 0.1667, 0.3578], ["N", 0.3333, 0.5, 0.3578], ["N", 0.5, 0.8333, 0.3578], ["N", 0.5, 0.3333, 0.3578], ["N", 0.6667, 0.6667, 0.3578], ["N", 0.8333, 1.0, 0.3578], ["N", 0.6667, 0.1667, 0.3578], ["N", 0.8333, 0.5, 0.3578], ["N", 0.0, 0.8333, 0.3578], ["N", 1.0, 0.3333, 0.3578], ["H", 0.3333, 1.0, 0.3364], ["H", 0.1667, 0.1667, 0.3364], ["H", 0.3333, 0.5, 0.3364], ["H", 0.5, 0.8333, 0.3364], ["H", 0.6667, 0.6667, 0.3364], ["H", 0.6667, 0.1667, 0.3364], ["H", 0.8333, 0.5, 0.3364], ["H", 0.0, 0.8333, 0.3364], ["H", 1.0, 0.3333, 0.3364], ["Ga", 0.9989, 0.5025, 0.0011], ["Ga", 0.1681, 0.8387, 0.0033], ["Ga", 0.0009, 0.0074, 0.9978], ["Ga", 0.1729, 0.3383, 0.9982], ["Ga", 0.3358, 0.6707, 0.0037], ["Ga", 0.3342, 0.169, 0.0017], ["Ga", 0.5024, 0.4982, 0.0001], ["Ga", 0.6605, 0.8293, 0.9985], ["Ga", 0.5038, 0.004, 0.0021], ["Ga", 0.6702, 0.3381, 0.9995], ["Ga", 0.8366, 0.6714, 1.0], ["Ga", 0.8373, 0.1739, 0.9971], ["N", 0.1663, 0.6689, 0.0143], ["N", 0.3355, 0.0024, 0.0153], ["N", 0.1667, 0.1707, 0.0133], ["N", 0.3367, 0.5033, 0.0136], ["N", 0.5018, 0.8364, 0.0146], ["N", 0.5032, 0.3329, 0.0142], ["N", 0.6681, 0.6677, 0.0129], ["N", 0.8292, 0.0015, 0.0109], ["N", 0.6735, 0.1714, 0.013], ["N", 0.8365, 0.5061, 0.0141], ["N", 0.0024, 0.8425, 0.0132], ["N", 0.004, 0.3365, 0.0121], ["Ga", 0.166, 0.6665, 0.0553], ["Ga", 0.334, 0.0008, 0.0555], ["Ga", 0.1661, 0.167, 0.0541], ["Ga", 0.3335, 0.4991, 0.0546], ["Ga", 0.5013, 0.8343, 0.0552], ["Ga", 0.5009, 0.3332, 0.0547], ["Ga", 0.6668, 0.6668, 0.0541], ["Ga", 0.8324, 0.0004, 0.0531], ["Ga", 0.6687, 0.1681, 0.0541], ["Ga", 0.8334, 0.5009, 0.0546], ["Ga", 0.9996, 0.8351, 0.0544], ["Ga", 0.0005, 0.333, 0.0538], ["N", 0.0, 0.5, 0.068], ["N", 0.1667, 0.8333, 0.068], ["N", 0.0, 0.0, 0.068], ["N", 0.1667, 0.3333, 0.068], ["N", 0.3333, 0.6667, 0.068], ["N", 0.3333, 0.1667, 0.068], ["N", 0.5, 0.5, 0.068], ["N", 0.6667, 0.8333, 0.068], ["N", 0.5, 0.0, 0.068], ["N", 0.6667, 0.3333, 0.068], ["N", 0.8333, 0.6667, 0.068], ["N", 0.8333, 0.1667, 0.068], ["Ga", 0.0, 0.5, 0.1091], ["Ga", 0.1667, 0.8333, 0.1091], ["Ga", 0.0, 0.0, 0.1091], ["Ga", 0.1667, 0.3333, 0.1091], ["Ga", 0.3333, 0.6667, 0.1091], ["Ga", 0.3333, 0.1667, 0.1091], ["Ga", 0.5, 0.5, 0.1091], ["Ga", 0.6667, 0.8333, 0.1091], ["Ga", 0.5, 0.0, 0.1091], ["Ga", 0.6667, 0.3333, 0.1091], ["Ga", 0.8333, 0.6667, 0.1091], ["Ga", 0.8333, 0.1667, 0.1091], ["N", 0.1667, 0.6667, 0.1226], ["N", 0.3333, 1.0, 0.1226], ["N", 0.1667, 0.1667, 0.1226], ["N", 0.3333, 0.5, 0.1226], ["N", 0.5, 0.8333, 0.1226], ["N", 0.5, 0.3333, 0.1226], ["N", 0.6667, 0.6667, 0.1226], ["N", 0.8333, 1.0, 0.1226], ["N", 0.6667, 0.1667, 0.1226], ["N", 0.8333, 0.5, 0.1226], ["N", 0.0, 0.8333, 0.1226], ["N", 1.0, 0.3333, 0.1226], ["Ga", 0.1667, 0.6667, 0.1637], ["Ga", 0.3333, 1.0, 0.1637], ["Ga", 0.1667, 0.1667, 0.1637], ["Ga", 0.3333, 0.5, 0.1637], ["Ga", 0.5, 0.8333, 0.1637], ["Ga", 0.5, 0.3333, 0.1637], ["Ga", 0.6667, 0.6667, 0.1637], ["Ga", 0.8333, 1.0, 0.1637], ["Ga", 0.6667, 0.1667, 0.1637], ["Ga", 0.8333, 0.5, 0.1637], ["Ga", 0.0, 0.8333, 0.1637], ["Ga", 1.0, 0.3333, 0.1637], ["N", 0.0, 0.5, 0.1772], ["N", 0.1667, 0.8333, 0.1772], ["N", 0.0, 0.0, 0.1772], ["N", 0.1667, 0.3333, 0.1772], ["N", 0.3333, 0.6667, 0.1772], ["N", 0.3333, 0.1667, 0.1772], ["N", 0.5, 0.5, 0.1772], ["N", 0.6667, 0.8333, 0.1772], ["N", 0.5, 0.0, 0.1772], ["N", 0.6667, 0.3333, 0.1772], ["N", 0.8333, 0.6667, 0.1772], ["N", 0.8333, 0.1667, 0.1772], ["Ga", 0.0, 0.5, 0.2183], ["Ga", 0.1667, 0.8333, 0.2183], ["Ga", 0.0, 0.0, 0.2183], ["Ga", 0.1667, 0.3333, 0.2183], ["Ga", 0.3333, 0.6667, 0.2183], ["Ga", 0.3333, 0.1667, 0.2183], ["Ga", 0.5, 0.5, 0.2183], ["Ga", 0.6667, 0.8333, 0.2183], ["Ga", 0.5, 0.0, 0.2183], ["Ga", 0.6667, 0.3333, 0.2183], ["Ga", 0.8333, 0.6667, 0.2183], ["Ga", 0.8333, 0.1667, 0.2183], ["N", 0.1667, 0.6667, 0.2317], ["N", 0.3333, 1.0, 0.2317], ["N", 0.1667, 0.1667, 0.2317], ["N", 0.3333, 0.5, 0.2317], ["N", 0.5, 0.8333, 0.2317], ["N", 0.5, 0.3333, 0.2317], ["N", 0.6667, 0.6667, 0.2317], ["N", 0.8333, 1.0, 0.2317], ["N", 0.6667, 0.1667, 0.2317], ["N", 0.8333, 0.5, 0.2317], ["N", 0.0, 0.8333, 0.2317], ["N", 1.0, 0.3333, 0.2317], ["H", 0.3333, 1.0, 0.2532], ["H", 0.1667, 0.1667, 0.2532], ["H", 0.3333, 0.5, 0.2532], ["H", 0.5, 0.8333, 0.2532], ["H", 0.6667, 0.6667, 0.2532], ["H", 0.6667, 0.1667, 0.2532], ["H", 0.8333, 0.5, 0.2532], ["H", 0.0, 0.8333, 0.2532], ["H", 1.0, 0.3333, 0.2532], ["Hf", 0.0058, 0.5739, 0.7701], ["O", 0.4942, 0.0499, 0.7258], ["Ge", 0.1219, 0.8877, 0.7975], ["O", 0.9342, 0.9396, 0.8736], ["O", 0.6558, 0.3406, 0.6282], ["Hf", 0.0653, 0.4396, 0.7107], ["O", 0.0261, 0.97, 0.6262], ["Hf", 0.9923, 0.3215, 0.8652], ["O", 0.2425, 0.5231, 0.787], ["O", 0.7461, 0.7275, 0.9121], ["O", 0.7167, 0.355, 0.9631], ["Hf", 0.2718, 0.5066, 0.8284], ["O", 0.7708, 0.6873, 0.7193], ["O", 0.9912, 0.0293, 0.9595], ["O", 0.3376, 0.298, 0.9131], ["Ge", 0.6483, 0.1716, 0.873], ["O", 0.8727, 0.6988, 0.963], ["O", 0.4226, 0.4678, 0.8177], ["O", 0.1767, 0.3293, 0.6275], ["O", 0.1957, 0.693, 0.9137], ["O", 0.0211, 0.5269, 0.9614], ["O", 0.1093, 0.7241, 0.7971], ["Hf", 0.8174, 0.711, 0.6791], ["O", 0.5087, 0.9876, 0.8712], ["Ge", 0.1693, 0.674, 0.9491], ["O", 0.0428, 0.8553, 0.9166], ["O", 0.3078, 0.1807, 0.7294], ["O", 0.7718, 0.642, 0.6323], ["Hf", 0.8289, 0.7946, 0.8396], ["O", 0.0219, 0.0879, 0.7237], ["Ge", 0.3866, 0.6901, 0.6963], ["Hf", 0.4423, 0.4207, 0.7119], ["Ge", 0.5255, 0.4887, 0.7886], ["O", 0.7876, 0.0052, 0.9189], ["O", 0.0251, 0.2292, 0.6769], ["O", 0.3383, 0.3311, 0.6774], ["Ge", 0.1459, 0.101, 0.748], ["O", 0.8606, 0.8972, 0.7627], ["O", 0.611, 0.7872, 0.9612], ["Ge", 0.8808, 0.7105, 0.9275], ["O", 0.6746, 0.8246, 0.8663], ["O", 0.1371, 0.9521, 0.7627], ["O", 0.1913, 0.3446, 0.9595], ["O", 0.3222, 0.6796, 0.9636], ["Ge", 0.9584, 0.3073, 0.6512], ["Hf", 0.5673, 0.8865, 0.8398], ["O", 0.9845, 0.8917, 0.8139], ["O", 0.4909, 0.0023, 0.9639], ["O", 0.4862, 0.6124, 0.7012], ["O", 0.8759, 0.6401, 0.7678], ["O", 0.0442, 0.1952, 0.9059], ["O", 0.4663, 0.1684, 0.7757], ["O", 0.3193, 0.7033, 0.6275], ["O", 0.0474, 0.5816, 0.7299], ["O", 0.2107, 0.5877, 0.6831], ["Ge", 0.7847, 0.8847, 0.8957], ["O", 0.4747, 0.8391, 0.6758], ["O", 0.9881, 0.4098, 0.9016], ["O", 0.4776, 0.8348, 0.9126], ["O", 0.8466, 0.175, 0.6295], ["Hf", 0.7379, 0.4234, 0.8266], ["O", 0.6232, 0.4102, 0.7932], ["O", 0.042, 0.3214, 0.8208], ["Ge", 0.7482, 0.9439, 0.7787], ["O", 0.5614, 0.0285, 0.8148], ["Hf", 0.0405, 0.6063, 0.879], ["Hf", 0.1173, 0.6717, 0.6511], ["O", 0.1905, 0.3278, 0.8624], ["O", 0.3121, 0.1657, 0.6288], ["O", 0.878, 0.2171, 0.9562], ["Ge", 0.7854, 0.7172, 0.7548], ["O", 0.8165, 0.1229, 0.7824], ["O", 0.6168, 0.8996, 0.754], ["O", 0.4104, 0.433, 0.7585], ["O", 0.5692, 0.3471, 0.7249], ["O", 0.736, 0.5959, 0.8356], ["O", 0.1549, 0.0521, 0.6782], ["O", 0.397, 0.5635, 0.922], ["O", 0.8848, 0.564, 0.9135], ["O", 0.2079, 0.08, 0.8752], ["O", 0.2761, 0.9981, 0.8163], ["O", 0.7169, 0.8792, 0.8138], ["O", 0.1969, 0.8379, 0.9632], ["Ge", 0.3499, 0.4075, 0.9409], ["O", 0.9719, 0.7425, 0.8625], ["Ge", 0.6378, 0.4732, 0.6423], ["O", 0.0261, 0.3709, 0.7582], ["O", 0.4908, 0.4576, 0.963], ["Ge", 0.9416, 0.2891, 0.7907], ["Ge", 0.0075, 0.0666, 0.6872], ["O", 0.8628, 0.9091, 0.6782], ["Ge", 0.2289, 0.3999, 0.7618], ["O", 0.033, 0.4686, 0.6309], ["Ge", 0.4644, 0.9012, 0.7453], ["Ge", 0.4233, 0.0258, 0.7975], ["Ge", 0.351, 0.0132, 0.9509], ["Ge", 0.2026, 0.224, 0.8889], ["O", 0.9845, 0.697, 0.6746], ["O", 0.3556, 0.7463, 0.7282], ["O", 0.9258, 0.3873, 0.6803], ["O", 0.405, 0.7114, 0.8343], ["Ge", 0.314, 0.3214, 0.6424], ["O", 0.6112, 0.7947, 0.6279], ["O", 0.6357, 0.6602, 0.7759], ["O", 0.2328, 0.4149, 0.7244], ["O", 0.2312, 0.8831, 0.6444], ["O", 0.1505, 0.2216, 0.773], ["O", 0.4759, 0.4567, 0.6272], ["Hf", 0.8325, 0.3677, 0.9319], ["Ge", 0.3618, 0.8796, 0.8958], ["Ge", 0.0885, 0.9025, 0.8808], ["O", 0.8696, 0.4024, 0.7951], ["O", 0.315, 0.1358, 0.9638], ["Ge", 0.1725, 0.0003, 0.6449], ["O", 0.8943, 0.4474, 0.8541], ["O", 0.0274, 0.6828, 0.6152], ["Ge", 0.49, 0.8411, 0.6394], ["O", 0.6037, 0.2632, 0.8496], ["O", 0.5218, 0.0002, 0.6267], ["O", 0.3514, 0.009, 0.9149], ["O", 0.7913, 0.1546, 0.861], ["O", 0.152, 0.5391, 0.8579], ["Ge", 0.4676, 0.1829, 0.7393], ["O", 0.3647, 0.8812, 0.7748], ["Ge", 0.9446, 0.1219, 0.9374], ["O", 0.6821, 0.2368, 0.9068], ["O", 0.6348, 0.5079, 0.6776], ["O", 0.2157, 0.8308, 0.8729], ["Ge", 0.4701, 0.723, 0.9392]]}, "definitions": "The barrier for holes is the channel's valence edge less the insulator's, and that for electrons is the insulator's conduction edge less the channel's. By our own rule, the glass's valence edge passes over one filled level for every 20 anions, which in oxides usually puts it 0.2 to 0.7 eV under the highest, and with nitrogen can put it further. Its conduction edge passes over up to as many empty levels that are spread over fewer than ten atoms.", "run_times": ["r²SCAN and HSE06 on the channel's crystal (4 atoms): 11 s on 16 vCPUs (Intel Xeon).", "melt, quench and vibrations of the glass with PET-MAD, 6 runs (111 atoms): 2,242 to 2,909 s each on 4 vCPUs (AMD EPYC).", "r²SCAN relaxation of the glass in the DFT code, 6 runs (111 atoms): 162 to 898 s each on 16 vCPUs (AMD EPYC).", "levels of the glass in the DFT code, once with HSE06 and twice with dielectric-dependent PBE0, 6 runs (111 atoms): 508 to 974 s each on 16 vCPUs (AMD EPYC).", "melt and quench of the insulator on the channel with PET-MAD, 10 runs (297 atoms): 1,181 to 2,444 s each on 16 vCPUs (AMD EPYC, Intel Xeon).", "r²SCAN relaxation of the stack in the DFT code, 10 runs (387 atoms): 442 to 1,421 s each on 16 vCPUs (AMD EPYC, Intel Xeon)."]}